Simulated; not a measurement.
{"formula": "MoP2", "space_group": "Cmc2_1", "property": "relaxed structure and formation energy", "method": {"name": "r²SCAN", "program": "dft", "known_error": "On compounds other than oxides and halides in our tests, it missed measured formation enthalpies by 0.06 eV per atom and volumes by 1.6% on average. Its competing phases and elements may have used any of our builds. Put on one zero, their energies agreed within 0.13 meV per atom in nine of ten, but about one magnetic run in fifty ended in another state."}, "notes": ["A learned potential took the relaxation's first steps, and DFT finished it. No distortion of lower symmetry was looked for, except any that an order of spins or orbitals brings, so the crystal may be unstable against one.", "The hull is built from a list of measured and predicted phases of these elements, in the same method. Most of those were relaxed by a learned potential and then loosely by DFT, which in a few left the potential's cell as it was.", "In our tests the cohesive energies of 22 transition metals missed by 0.4 eV per atom on average, and a compound carries its elements' errors in proportion.", "The states at the Fermi level are averaged over about 0.1 eV.", "A label such as P1 counts that element's sites, in the structure's order.", "The formation energy is relative to bcc Mo and black P (measured enthalpies usually start from red P or else from white P, which lies higher)."], "caution": "Some of these results are doubtful; see the notes after them.", "values": {"formation_energy_eV_per_atom": -0.559, "energy_above_hull_meV_per_atom": 0, "cohesive_energy_eV_per_atom": 4.69, "band_gap_eV": 0.0, "states_at_fermi_level_per_eV_per_atom": 0.17, "unenhanced_sommerfeld_coefficient_mJ_per_K2_per_mol_of_atoms": 0.4, "density_g_per_cm3": 5.92, "volume_Å3_per_atom": 14.76, "magnetic_order": "none", "dimensions_of_bonding": 3, "is_polar": true, "nearest_neighbours_Å": {"P–P": 2.16, "Mo–P": 2.48}, "neighbours": {"Mo": "7 P at 2.48 to 2.51 Å and 4 Mo (2 at 3.16 and 2 at 3.26 Å)", "P1": "1 P at 2.16 Å and 3 Mo (2 at 2.50 and 1 at 2.51 Å)", "P2": "1 P at 2.16 Å and 4 Mo (2 at 2.48 and 2 at 2.49 Å)"}, "lowest_mixture_of_other_formulas": [{"formula": "Mo2P3", "space_group": "P-6m2", "share_of_atoms": 0.667, "formation_energy_eV_per_atom": -0.609, "structure_is_from": "OQMD"}, {"formula": "MoP4", "space_group": "C2/c", "share_of_atoms": 0.333, "formation_energy_eV_per_atom": -0.396, "structure_is_from": "the Materials Project"}], "energy_above_that_mixture_meV_per_atom": -21}, "measured": ["Measured: band gap 0 eV (orthorhombic Cmc21, metallic, no gap)."], "structure": {"cell": {"a": 3.162, "b": 11.197, "c": 5.001}, "sites": [["Mo", "4a", 0, 0.0934, 0], ["P", "4a", 0, 0.2995, 0.1967], ["P", "4a", 0, 0.4311, 0.8808]], "relaxed_in": "r²SCAN", "before_relaxation": {"source": "a calculated one from the Materials Project", "space_group": "Cmc2_1", "cell": {"a": 3.163, "b": 11.197, "c": 4.994}, "sites": [["Mo", "4a", 0, 0.0935, 0], ["P", "4a", 0, 0.2996, 0.1966], ["P", "4a", 0, 0.4309, 0.8812]]}}, "notes_on_the_results": {"notes": ["Through its 7 P, Mo shares faces with 2 Mo, edges with 2 Mo, and corners with 8 Mo.", "Learned potentials relaxed some other structures of this formula and put them higher, and DFT didn't calculate them, so one may still be lower. The nearest is in space group C2/m, and is estimated to lie about 20 meV per atom higher.", "The relaxed crystal is itself among the listed phases, one from the Materials Project, and the Materials Project or the COD lists a sample in its space group.", "No lower state came from starting with parallel spins.", "It has no gap, as the valence and conduction bands overlap, by at least 0.61 eV."]}, "run_times": {"relaxation_and_ground_state": ["r²SCAN single point, 5 runs (6 atoms): from 8 s (384 k-points, light settings) to 21 s (1,080 k-points) on 4 vCPUs (AMD EPYC), summing to 66 s.", "r²SCAN relaxation (6 atoms, 480 k-points, 7 steps): 22 s on 4 vCPUs (AMD EPYC).", "r²SCAN relaxation (6 atoms, 1,080 k-points, 5 steps): 14 s on 16 vCPUs (AMD EPYC).", "r²SCAN single point with band energies, 2 runs (6 atoms, 560 k-points): 9 s (bands at 418 k-points) and 19 s (bands at 1,288 k-points) on 16 vCPUs (AMD EPYC).", "r²SCAN single point with band energies, 2 runs (6 atoms, 560 k-points): 11 s (bands at 39 k-points) and 11 s (bands at 15 k-points) on 4 vCPUs (AMD EPYC).", "Together these used 19 vCPU-minutes."]}}